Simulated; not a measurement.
{"material": "amorphous Y₀.₉Ga₀.₁O₁.₅ on Si", "family": "amorphous insulators on silicon, germanium and other cubic channels", "design": {"channel": "Si", "host": "Y", "guest": "Ga", "share": 0.1, "nitrogen": 0}, "what": "one periodic stack of amorphous Y₀.₉Ga₀.₁O₁.₅ and Si(001), with two interfaces", "formula": "Ga4Y40O82Si88", "method": "A stack is periodic, with two abrupt interfaces on Si(001), and has no native oxide, interlayer, hydrogen or fixed charge. The insulator has just enough extra anions to take the electrons of the faces' cut bonds. The insulator was melted and quenched between the faces by the learned potential PET-MAD, with every mass set to 25 u, under restraints that keep the channel whole, its back bonds free of anions, the anions apart and the film unpolarised. Then r²SCAN relaxed it for up to about eight steps at one k-point, with the channel's inner planes held, and lined up the two sides by the potentials at their atoms. The insulator's edges are medians over 6 cells of the glass alone, which PET-MAD quenched and r²SCAN relaxed. They are from PBE0 with 1/ε∞ of exact exchange, in one snapshot of PET-MAD's zero-point and 300 K vibrations. The channel's edges are HSE06's at r²SCAN's lattice, with the valence edge raised as spin–orbit coupling raises r²SCAN's. The code is our DFT code, but for the channel's lattice and spin–orbit shift and the glass's ε∞, which are VASP's.", "check_against_measurements": {"summary": "This method failed its check, against internal photoemission from one group on 12 channels and photoemission from seven groups on silicon. Between channels, a change in the insulator's conduction edge over the channel's valence edge was 0.68 eV off (root mean square), where 0.5 was allowed and predicting no change gives 0.70. A change of insulator was 0.69 eV off for electrons, against 0.64, and 0.87 for holes, against 0.92. Without silica, both were about twice as far off as predicting no change. Against internal photoemission, the conduction edges of insulators other than silica lay 0.5 eV too low on silicon, on average, and 0.5 eV too high on germanium. Barriers for holes were 0.7 eV too high on average, and Al₂O₃'s and HfO₂'s on silicon 0.9 to 2.3 eV too high. Nine of the alloy channels weren't compared, SiGe among them. The channel's gap, which the barrier for electrons subtracts, is unchecked, as are the density, the permittivity and the bonds.", "properties": {}}, "caveats": ["The potential feels no long-range field, and it sets where the ions near the interface end up, and so the interface's dipole. Melting eight pairs again in r²SCAN moved their mean barriers by up to 0.7 eV, and the standard errors leave that out.", "A stack has a gap if r²SCAN gives it over 0.3 eV at its one k-point. The others are averaged in, and the mean is unsound if they are the majority.", "By our own rule, a cell is partly crystallised if its cations' strongest Bragg peak is over half a perfect crystal's. Glassy ones have 0.15 to 0.4 of it, and some lie between.", "The hybrid's gaps of these glasses can miss those of real films by about 2 eV either way. Silica's is 9.9 eV against a measured 8.9 (Afanas'ev and Stesmans, 2000)."], "against_photoemission": "This very pair wasn't compared. In the check's Y₂O₃ on Si, the insulator's conduction edge over the channel's valence edge is 0.13 eV below the median of 2 series of measurements (whose values span 0.4 eV), and the barrier for holes is 0.14 eV below the median of 2 series of measurements (whose values span 0.8 eV). This design may miss by another amount.", "this_stack": {"electron_barrier_ev": 1.592, "hole_barrier_ev": 2.965, "r2scan_gap_at_one_k_point_ev": 1.282}, "mean_of_all_stacks": {"electron_barrier_ev": 1.651, "hole_barrier_ev": 2.909, "percent_with_a_gap": 100.0}, "partly_crystallised": false, "strongest_bragg_peak_of_the_cations": 0.267, "mean_atom_of_the_channel_faces": {"bonds_to_insulator_anions": 2.0, "bonds_to_insulator_cations": 0.0, "bonds_along_the_face": 0.0, "share_with_under_four_bonds": 0.0}, "largest_force_left_ev_angstrom": 0.054, "quench_ps": 13.8, "structure_from_learned_potential": {"lattice_angstrom": [[10.88, 0.0, 0.0], [0.0, 10.88, 0.0], [0.0, 0.0, 32.196]], "sites_fractional": [["Si", 0.0273, 0.0169, 0.4256], ["Si", 0.2269, 0.2334, 0.4215], ["Si", 0.9744, 0.4868, 0.421], ["Si", 0.2619, 0.7702, 0.4258], ["Si", 0.4698, 0.9825, 0.4229], ["Si", 0.7684, 0.27, 0.4192], ["Si", 0.5128, 0.5105, 0.4289], ["Si", 0.7271, 0.7229, 0.4197], ["Si", 0.1191, 0.3751, 0.3807], ["Si", 0.3667, 0.1227, 0.3795], ["Si", 0.1263, 0.8756, 0.3807], ["Si", 0.3716, 0.6223, 0.3854], ["Si", 0.6177, 0.3751, 0.3814], ["Si", 0.8777, 0.1195, 0.3825], ["Si", 0.6179, 0.8739, 0.3823], ["Si", 0.8694, 0.6226, 0.3769], ["Si", 0.9974, 0.2477, 0.3381], ["Si", 0.2477, 0.9978, 0.3367], ["Si", 0.9997, 0.7509, 0.3382], ["Si", 0.2492, 0.5002, 0.3401], ["Si", 0.4968, 0.2478, 0.3388], ["Si", 0.7482, 0.9974, 0.34], ["Si", 0.4957, 0.7461, 0.3395], ["Si", 0.744, 0.4956, 0.3368], ["Si", 0.125, 0.125, 0.2957], ["Si", 0.375, 0.375, 0.2957], ["Si", 0.125, 0.625, 0.2957], ["Si", 0.375, 0.875, 0.2957], ["Si", 0.625, 0.125, 0.2957], ["Si", 0.875, 0.375, 0.2957], ["Si", 0.625, 0.625, 0.2957], ["Si", 0.875, 0.875, 0.2957], ["Si", 0.0, 0.0, 0.2534], ["Si", 0.25, 0.25, 0.2534], ["Si", 0.0, 0.5, 0.2534], ["Si", 0.25, 0.75, 0.2534], ["Si", 0.5, 0.0, 0.2534], ["Si", 0.75, 0.25, 0.2534], ["Si", 0.5, 0.5, 0.2534], ["Si", 0.75, 0.75, 0.2534], ["Si", 0.125, 0.375, 0.2112], ["Si", 0.375, 0.125, 0.2112], ["Si", 0.125, 0.875, 0.2112], ["Si", 0.375, 0.625, 0.2112], ["Si", 0.625, 0.375, 0.2112], ["Si", 0.875, 0.125, 0.2112], ["Si", 0.625, 0.875, 0.2112], ["Si", 0.875, 0.625, 0.2112], ["Si", 0.0, 0.25, 0.169], ["Si", 0.25, 0.0, 0.169], ["Si", 0.0, 0.75, 0.169], ["Si", 0.25, 0.5, 0.169], ["Si", 0.5, 0.25, 0.169], ["Si", 0.75, 0.0, 0.169], ["Si", 0.5, 0.75, 0.169], ["Si", 0.75, 0.5, 0.169], ["Si", 0.125, 0.125, 0.1267], ["Si", 0.375, 0.375, 0.1267], ["Si", 0.125, 0.625, 0.1267], ["Si", 0.375, 0.875, 0.1267], ["Si", 0.625, 0.125, 0.1267], ["Si", 0.875, 0.375, 0.1267], ["Si", 0.625, 0.625, 0.1267], ["Si", 0.875, 0.875, 0.1267], ["Si", 0.0038, 0.9953, 0.0859], ["Si", 0.2522, 0.2493, 0.0815], ["Si", 0.9994, 0.5025, 0.0822], ["Si", 0.2496, 0.7499, 0.0823], ["Si", 0.4987, 0.0031, 0.0817], ["Si", 0.7459, 0.2538, 0.0836], ["Si", 0.4967, 0.5047, 0.0851], ["Si", 0.752, 0.7501, 0.0853], ["Si", 0.1339, 0.3857, 0.0391], ["Si", 0.3744, 0.1235, 0.0342], ["Si", 0.1176, 0.8699, 0.0397], ["Si", 0.3814, 0.6304, 0.04], ["Si", 0.6192, 0.3847, 0.0418], ["Si", 0.8804, 0.1238, 0.0467], ["Si", 0.6349, 0.8778, 0.0429], ["Si", 0.8682, 0.6283, 0.0399], ["Si", 0.0178, 0.2328, 0.006], ["Si", 0.2145, 0.0081, 0.9937], ["Si", 0.9696, 0.7688, 0.9951], ["Si", 0.2785, 0.4969, 0.9935], ["Si", 0.4835, 0.287, 0.9954], ["Si", 0.7818, 0.9868, 0.0018], ["Si", 0.525, 0.7445, 0.9991], ["Si", 0.7209, 0.527, 0.9972], ["Y", 0.2592, 0.6793, 0.5371], ["O", 0.7779, 0.518, 0.5353], ["O", 0.8741, 0.8821, 0.9793], ["O", 0.0492, 0.0619, 0.588], ["Y", 0.984, 0.7429, 0.485], ["O", 0.5525, 0.0073, 0.5534], ["O", 0.6667, 0.5418, 0.7342], ["O", 0.0021, 0.0892, 0.6967], ["O", 0.3576, 0.0413, 0.7194], ["O", 0.1456, 0.1823, 0.8515], ["Y", 0.7555, 0.435, 0.8426], ["Y", 0.864, 0.3579, 0.5081], ["O", 0.4063, 0.978, 0.6319], ["O", 0.583, 0.8959, 0.7982], ["Y", 0.1976, 0.7529, 0.9142], ["O", 0.9145, 0.398, 0.7132], ["Ga", 0.8763, 0.4338, 0.657], ["O", 0.2916, 0.3025, 0.4587], ["Y", 0.6137, 0.1609, 0.5163], ["O", 0.7293, 0.0576, 0.9611], ["O", 0.3641, 0.8795, 0.4407], ["O", 0.4231, 0.1038, 0.8955], ["O", 0.6308, 0.9446, 0.8912], ["Ga", 0.8093, 0.465, 0.7518], ["O", 0.8655, 0.5665, 0.7957], ["Y", 0.2916, 0.5687, 0.7354], ["O", 0.3017, 0.1387, 0.534], ["O", 0.7014, 0.424, 0.6523], ["O", 0.8481, 0.059, 0.7736], ["O", 0.3769, 0.3861, 0.9808], ["Y", 0.8634, 0.6425, 0.585], ["O", 0.2699, 0.4928, 0.5562], ["Y", 0.3549, 0.1893, 0.7641], ["O", 0.647, 0.2755, 0.8676], ["Y", 0.1806, 0.3891, 0.8543], ["Y", 0.09, 0.8561, 0.5951], ["O", 0.5133, 0.0411, 0.4667], ["O", 0.5717, 0.1926, 0.7342], ["O", 0.232, 0.2996, 0.6176], ["Y", 0.6826, 0.6913, 0.6854], ["O", 0.7864, 0.7523, 0.4646], ["O", 0.4809, 0.1542, 0.8164], ["O", 0.2449, 0.7116, 0.6071], ["Y", 0.0825, 0.1598, 0.9152], ["O", 0.5486, 0.8492, 0.7014], ["O", 0.1359, 0.5658, 0.691], ["Y", 0.4142, 0.5928, 0.8369], ["O", 0.9937, 0.4701, 0.6132], ["O", 0.6219, 0.6355, 0.9825], ["O", 0.768, 0.2324, 0.5504], ["Y", 0.7692, 0.2547, 0.9273], ["O", 0.8419, 0.823, 0.8251], ["Ga", 0.8791, 0.8932, 0.7723], ["O", 0.5632, 0.2365, 0.9564], ["O", 0.3994, 0.5486, 0.6714], ["Y", 0.2267, 0.5074, 0.63], ["O", 0.7862, 0.3197, 0.7839], ["Y", 0.3962, 0.7772, 0.6511], ["Y", 0.0446, 0.2767, 0.5952], ["Y", 0.1634, 0.9732, 0.7149], ["O", 0.8142, 0.7816, 0.7338], ["O", 0.6203, 0.6211, 0.4356], ["O", 0.7317, 0.7569, 0.5494], ["O", 0.8982, 0.0946, 0.8951], ["Y", 0.1146, 0.0812, 0.5202], ["O", 0.1197, 0.1294, 0.9874], ["Y", 0.5265, 0.3903, 0.6953], ["O", 0.7019, 0.0551, 0.6373], ["O", 0.4476, 0.7422, 0.5231], ["O", 0.3817, 0.3857, 0.8561], ["O", 0.0108, 0.7079, 0.9515], ["Y", 0.8231, 0.9184, 0.8912], ["O", 0.0856, 0.5788, 0.8783], ["Y", 0.9061, 0.0372, 0.6417], ["O", 0.3608, 0.7576, 0.8714], ["Y", 0.1303, 0.004, 0.82], ["O", 0.9937, 0.5443, 0.4666], ["O", 0.8864, 0.3866, 0.8874], ["O", 0.5053, 0.2761, 0.5581], ["Y", 0.4588, 0.9416, 0.851], ["O", 0.9504, 0.2703, 0.9626], ["O", 0.31, 0.9596, 0.8025], ["Y", 0.3544, 0.354, 0.5193], ["O", 0.0268, 0.7084, 0.549], ["Ga", 0.4753, 0.244, 0.8668], ["O", 0.2083, 0.8957, 0.5378], ["O", 0.1432, 0.1384, 0.7637], ["Y", 0.5306, 0.0234, 0.9452], ["O", 0.7275, 0.2383, 0.466], ["O", 0.2151, 0.9532, 0.9465], ["O", 0.8752, 0.3742, 0.4323], ["Y", 0.6859, 0.2588, 0.6124], ["O", 0.129, 0.1254, 0.4409], ["O", 0.0343, 0.2679, 0.5276], ["Y", 0.0062, 0.7119, 0.6975], ["O", 0.8831, 0.2506, 0.6355], ["O", 0.7838, 0.4593, 0.9581], ["Y", 0.4221, 0.8567, 0.7547], ["Y", 0.6799, 0.7099, 0.7927], ["O", 0.2795, 0.7836, 0.7123], ["O", 0.0686, 0.871, 0.6637], ["Y", 0.6672, 0.1509, 0.7906], ["Y", 0.3747, 0.1625, 0.6009], ["O", 0.139, 0.3477, 0.9162], ["O", 0.488, 0.4748, 0.4773], ["O", 0.9989, 0.9531, 0.4704], ["O", 0.8756, 0.8556, 0.6085], ["O", 0.6195, 0.585, 0.8401], ["Y", 0.0394, 0.6809, 0.8233], ["O", 0.5878, 0.7381, 0.628], ["O", 0.4705, 0.8351, 0.9642], ["O", 0.8613, 0.6251, 0.6595], ["O", 0.2054, 0.561, 0.8024], ["O", 0.2228, 0.5742, 0.9554], ["Y", 0.963, 0.2092, 0.7444], ["Y", 0.6316, 0.6449, 0.51], ["Y", 0.5352, 0.0532, 0.682], ["O", 0.506, 0.2365, 0.6487], ["O", 0.1908, 0.7227, 0.4671], ["O", 0.3678, 0.3758, 0.7391], ["O", 0.0865, 0.8452, 0.8631], ["Y", 0.4006, 0.9381, 0.5172], ["Y", 0.0031, 0.485, 0.9336], ["O", 0.0493, 0.8588, 0.7651], ["Y", 0.6668, 0.8886, 0.5935], ["O", 0.4508, 0.665, 0.7755]]}, "structure_after_r2scan": {"lattice_angstrom": [[10.88, 0.0, 0.0], [0.0, 10.88, 0.0], [0.0, 0.0, 32.196]], "sites_fractional": [["Si", 0.0302, 0.0172, 0.4257], ["Si", 0.2287, 0.234, 0.4217], ["Si", 0.976, 0.4878, 0.421], ["Si", 0.2645, 0.7715, 0.426], ["Si", 0.4721, 0.9828, 0.4229], ["Si", 0.7713, 0.2709, 0.4194], ["Si", 0.5159, 0.5116, 0.4289], ["Si", 0.7295, 0.7235, 0.42], ["Si", 0.1207, 0.376, 0.3811], ["Si", 0.3688, 0.1237, 0.38], ["Si", 0.128, 0.8757, 0.3809], ["Si", 0.3732, 0.6224, 0.386], ["Si", 0.6195, 0.3748, 0.3819], ["Si", 0.8794, 0.1197, 0.383], ["Si", 0.6199, 0.8742, 0.3827], ["Si", 0.8707, 0.6233, 0.3771], ["Si", 0.9985, 0.2486, 0.3383], ["Si", 0.2492, 0.9989, 0.3368], ["Si", 0.0005, 0.7514, 0.3381], ["Si", 0.2502, 0.5007, 0.3399], ["Si", 0.498, 0.2483, 0.3387], ["Si", 0.7493, 0.9981, 0.3399], ["Si", 0.4968, 0.7464, 0.3397], ["Si", 0.7446, 0.4959, 0.3369], ["Si", 0.125, 0.125, 0.2957], ["Si", 0.375, 0.375, 0.2957], ["Si", 0.125, 0.625, 0.2957], ["Si", 0.375, 0.875, 0.2957], ["Si", 0.625, 0.125, 0.2957], ["Si", 0.875, 0.375, 0.2957], ["Si", 0.625, 0.625, 0.2957], ["Si", 0.875, 0.875, 0.2957], ["Si", 0.0, 0.0, 0.2534], ["Si", 0.25, 0.25, 0.2534], ["Si", 0.0, 0.5, 0.2534], ["Si", 0.25, 0.75, 0.2534], ["Si", 0.5, 0.0, 0.2534], ["Si", 0.75, 0.25, 0.2534], ["Si", 0.5, 0.5, 0.2534], ["Si", 0.75, 0.75, 0.2534], ["Si", 0.125, 0.375, 0.2112], ["Si", 0.375, 0.125, 0.2112], ["Si", 0.125, 0.875, 0.2112], ["Si", 0.375, 0.625, 0.2112], ["Si", 0.625, 0.375, 0.2112], ["Si", 0.875, 0.125, 0.2112], ["Si", 0.625, 0.875, 0.2112], ["Si", 0.875, 0.625, 0.2112], ["Si", 0.0, 0.25, 0.169], ["Si", 0.25, 0.0, 0.169], ["Si", 0.0, 0.75, 0.169], ["Si", 0.25, 0.5, 0.169], ["Si", 0.5, 0.25, 0.169], ["Si", 0.75, 0.0, 0.169], ["Si", 0.5, 0.75, 0.169], ["Si", 0.75, 0.5, 0.169], ["Si", 0.125, 0.125, 0.1267], ["Si", 0.375, 0.375, 0.1267], ["Si", 0.125, 0.625, 0.1267], ["Si", 0.375, 0.875, 0.1267], ["Si", 0.625, 0.125, 0.1267], ["Si", 0.875, 0.375, 0.1267], ["Si", 0.625, 0.625, 0.1267], ["Si", 0.875, 0.875, 0.1267], ["Si", 0.0041, 0.9946, 0.0861], ["Si", 0.2521, 0.2488, 0.0817], ["Si", 0.9999, 0.5019, 0.0825], ["Si", 0.2499, 0.7493, 0.0827], ["Si", 0.4985, 0.0032, 0.0819], ["Si", 0.7461, 0.2535, 0.084], ["Si", 0.4976, 0.5039, 0.0852], ["Si", 0.7522, 0.75, 0.0856], ["Si", 0.1334, 0.385, 0.0394], ["Si", 0.3738, 0.1232, 0.0343], ["Si", 0.1179, 0.8685, 0.0398], ["Si", 0.3817, 0.6304, 0.0405], ["Si", 0.6202, 0.3829, 0.0421], ["Si", 0.8798, 0.1236, 0.0472], ["Si", 0.6344, 0.8778, 0.0434], ["Si", 0.8687, 0.6269, 0.0406], ["Si", 0.0177, 0.2317, 0.0065], ["Si", 0.2141, 0.0072, 0.9944], ["Si", 0.9693, 0.7675, 0.996], ["Si", 0.2787, 0.4955, 0.9948], ["Si", 0.4834, 0.2859, 0.9962], ["Si", 0.7822, 0.9861, 0.0026], ["Si", 0.5264, 0.7436, 0.9997], ["Si", 0.7213, 0.5263, 0.9982], ["Y", 0.2637, 0.6782, 0.5369], ["O", 0.7818, 0.5139, 0.5366], ["O", 0.8739, 0.8808, 0.9805], ["O", 0.0555, 0.0617, 0.5886], ["Y", 0.9874, 0.7432, 0.4852], ["O", 0.5577, 0.0062, 0.5537], ["O", 0.6705, 0.5395, 0.7343], ["O", 0.0025, 0.0847, 0.6976], ["O", 0.3623, 0.0392, 0.7202], ["O", 0.1445, 0.1814, 0.8516], ["Y", 0.7563, 0.4323, 0.8428], ["Y", 0.8681, 0.3554, 0.5084], ["O", 0.4074, 0.9775, 0.6329], ["O", 0.585, 0.8924, 0.7992], ["Y", 0.1966, 0.7526, 0.9148], ["O", 0.918, 0.3945, 0.7135], ["Ga", 0.8811, 0.4307, 0.6571], ["O", 0.2919, 0.3009, 0.4598], ["Y", 0.6178, 0.1598, 0.5162], ["O", 0.7293, 0.0589, 0.9624], ["O", 0.3662, 0.8807, 0.4414], ["O", 0.4261, 0.1005, 0.8955], ["O", 0.6346, 0.9416, 0.8919], ["Ga", 0.8128, 0.4618, 0.7521], ["O", 0.868, 0.563, 0.796], ["Y", 0.2976, 0.5674, 0.7356], ["O", 0.3067, 0.1392, 0.5347], ["O", 0.7067, 0.4219, 0.6522], ["O", 0.8534, 0.0562, 0.7752], ["O", 0.3783, 0.3866, 0.9814], ["Y", 0.8692, 0.6405, 0.5852], ["O", 0.2767, 0.4922, 0.5571], ["Y", 0.3597, 0.1885, 0.7642], ["O", 0.6481, 0.2742, 0.8681], ["Y", 0.1801, 0.3873, 0.8545], ["Y", 0.0964, 0.8553, 0.5951], ["O", 0.5169, 0.0406, 0.4669], ["O", 0.5753, 0.1888, 0.7346], ["O", 0.2365, 0.2985, 0.6185], ["Y", 0.6871, 0.6888, 0.6852], ["O", 0.7896, 0.7528, 0.4651], ["O", 0.4847, 0.1506, 0.8164], ["O", 0.2501, 0.7099, 0.6073], ["Y", 0.0818, 0.1586, 0.9154], ["O", 0.5519, 0.8465, 0.7021], ["O", 0.1423, 0.5653, 0.6908], ["Y", 0.4157, 0.5895, 0.8372], ["O", 0.9989, 0.4681, 0.6139], ["O", 0.6228, 0.6347, 0.983], ["O", 0.7735, 0.2277, 0.5507], ["Y", 0.769, 0.2548, 0.9282], ["O", 0.8442, 0.8189, 0.8249], ["Ga", 0.8826, 0.8898, 0.7725], ["O", 0.5623, 0.2355, 0.9569], ["O", 0.406, 0.5488, 0.672], ["Y", 0.2325, 0.5067, 0.6301], ["O", 0.7884, 0.3164, 0.7842], ["Y", 0.4007, 0.7756, 0.6517], ["Y", 0.05, 0.2754, 0.5953], ["Y", 0.1676, 0.9716, 0.7148], ["O", 0.8177, 0.7787, 0.7339], ["O", 0.6233, 0.6217, 0.4365], ["O", 0.7384, 0.7539, 0.5495], ["O", 0.8983, 0.092, 0.8959], ["Y", 0.1201, 0.0811, 0.5199], ["O", 0.119, 0.1283, 0.9878], ["Y", 0.5316, 0.3887, 0.6953], ["O", 0.7063, 0.0529, 0.6376], ["O", 0.453, 0.7418, 0.5241], ["O", 0.3815, 0.3809, 0.8553], ["O", 0.0094, 0.7071, 0.9519], ["Y", 0.827, 0.9152, 0.8906], ["O", 0.087, 0.5779, 0.8785], ["Y", 0.911, 0.0354, 0.6415], ["O", 0.3604, 0.7537, 0.8715], ["Y", 0.1325, 0.0032, 0.8199], ["O", 0.9975, 0.5459, 0.4666], ["O", 0.8863, 0.3856, 0.8879], ["O", 0.5108, 0.275, 0.5588], ["Y", 0.4613, 0.9366, 0.8521], ["O", 0.9513, 0.2697, 0.9629], ["O", 0.3126, 0.9573, 0.8036], ["Y", 0.3591, 0.3529, 0.5196], ["O", 0.0321, 0.7078, 0.5492], ["Ga", 0.477, 0.2406, 0.8667], ["O", 0.2147, 0.8961, 0.5386], ["O", 0.148, 0.1363, 0.7636], ["Y", 0.5334, 0.0213, 0.9456], ["O", 0.7315, 0.2382, 0.4666], ["O", 0.2143, 0.9527, 0.9471], ["O", 0.8772, 0.3754, 0.4332], ["Y", 0.6898, 0.2563, 0.6121], ["O", 0.1315, 0.1257, 0.4413], ["O", 0.0386, 0.2661, 0.528], ["Y", 0.0112, 0.71, 0.6979], ["O", 0.8879, 0.2488, 0.6358], ["O", 0.7854, 0.4588, 0.9591], ["Y", 0.425, 0.8563, 0.7553], ["Y", 0.6802, 0.7063, 0.7921], ["O", 0.2832, 0.7823, 0.7128], ["O", 0.073, 0.869, 0.6637], ["Y", 0.6708, 0.1472, 0.7911], ["Y", 0.379, 0.162, 0.6012], ["O", 0.1396, 0.3462, 0.9164], ["O", 0.4911, 0.4743, 0.4774], ["O", 0.0027, 0.9538, 0.471], ["O", 0.8805, 0.8538, 0.6089], ["O", 0.6201, 0.5819, 0.8396], ["Y", 0.042, 0.6786, 0.8235], ["O", 0.5927, 0.7392, 0.6283], ["O", 0.4714, 0.8331, 0.9643], ["O", 0.8666, 0.6236, 0.6599], ["O", 0.2078, 0.5585, 0.8023], ["O", 0.2203, 0.5718, 0.9568], ["Y", 0.9666, 0.2062, 0.7449], ["Y", 0.6366, 0.6421, 0.5105], ["Y", 0.5389, 0.0508, 0.6822], ["O", 0.5112, 0.2346, 0.6491], ["O", 0.1951, 0.7245, 0.4679], ["O", 0.3749, 0.3752, 0.7395], ["O", 0.0861, 0.8449, 0.8634], ["Y", 0.4058, 0.9372, 0.5172], ["Y", 0.0038, 0.4841, 0.9342], ["O", 0.0527, 0.857, 0.7652], ["Y", 0.6733, 0.8868, 0.5929], ["O", 0.4539, 0.6641, 0.776]]}, "definitions": "The barrier for holes is the channel's valence edge less the insulator's, and that for electrons is the insulator's conduction edge less the channel's. By our own rule, the glass's valence edge passes over one filled level for every 20 anions, which in oxides usually puts it 0.2 to 0.7 eV under the highest, and with nitrogen can put it further. Its conduction edge passes over up to as many empty levels that are spread over fewer than ten atoms.", "run_times": ["r²SCAN and HSE06 on the channel's crystal in our DFT code (8 atoms): 26 s on 16 vCPUs (Intel Xeon).", "melt, quench and vibrations of the glass with PET-MAD, 6 runs (100 atoms): 735 to 2,559 s each on 4 vCPUs (AMD EPYC, Intel Xeon).", "r²SCAN relaxation of the glass in our DFT code, 6 runs (100 atoms): 115 to 402 s each on 16 vCPUs (AMD EPYC, Intel Xeon).", "levels of the glass in our DFT code, once with HSE06 and twice with dielectric-dependent PBE0, 6 runs (100 atoms): 218 to 368 s each on 16 vCPUs (AMD EPYC).", "melt and quench of the insulator on the channel with PET-MAD, 10 runs (214 atoms): 876 to 2,015 s each on 16 vCPUs (AMD EPYC).", "r²SCAN relaxation of the stack in our DFT code, 10 runs (214 atoms): 129 to 292 s each on 16 vCPUs (AMD EPYC, Intel Xeon)."]}